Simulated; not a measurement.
{"formula": "Zr3TiN", "space_group": "Pm-3m", "property": "Bader charges", "method": {"name": "r²SCAN, with Bader's analysis of the density", "program": "our DFT code", "known_error": "In our tests on over 100 crystals, our DFT code's and VASP's mean charges of an element differed by 0.01 e in the median, and by about 0.3 e at most, in perchlorates, where our DFT code's match a calculation with all the electrons."}, "notes": ["A Bader charge is not an oxidation state: in a salt it's usually smaller, and in an alloy it also counts how the atoms share the space.", "Our own script averages the atoms' charges, and gives any maximum of the density on a bond between two like atoms of a non-metal or metalloid to those atoms.", "Electrons between the atoms, as in an electride, count as an atom's unless the density has a maximum there.", "The remaining notes are on the crystal's structure and ground state.", "r²SCAN can give a metal moments that are too large, or that the real one lacks, and can choose the wrong order."], "values": {"mean_charges_e": {"Zr": 0.73, "Ti": -0.1, "N": -2.09}, "mean_basin_volumes_Å3": {"Zr": 19.5, "Ti": 20.4, "N": 12.5}}, "structure": {"cell": {"a": 4.505}, "sites": [["Zr", "3c", 0, 0.5, 0.5], ["Ti", "1a", 0, 0, 0], ["N", "1b", 0.5, 0.5, 0.5]], "relaxed_in": "r²SCAN", "starting_structure": "a calculated one from the Alexandria database"}, "ground_state": {"method": "r²SCAN", "program": "our DFT code", "energy_above_hull_meV_per_atom": 77, "magnetic_order": "antiferromagnetic"}, "run_times": {"this_property": ["Our DFT code, r²SCAN single point with Bader charges (10 atoms, 8×8×8 k-mesh, spin-polarised): 41 s on 4 vCPUs (AMD EPYC)."]}}